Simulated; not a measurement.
{"fragment": "SiH3CH3", "formula": "SiCH6", "covered_by": "CH3*, 8 in the cell, or 8.2 a nm²", "face": "CsCl-type RuSi(110)", "about": "Part of a network of reactions for the thermal atomic layer deposition of RuSi on itself. The slab was cut from the crystal at rev-vdW-DF2's lattice (a = 2.931 Å), and is 6.3 Å thick, with its lowest 50% of atoms held and Ru and Si outermost. In rev-vdW-DF2 it had the lowest surface energy of 8 endings of 5 low-index faces that aren't polar, each in its smallest cell, at chemical potentials midway between those of the film's equilibria with its two neighbouring solids. In rev-vdW-DF2's tests of this slab with Cl, CO and an adatom, a finer k-mesh than the energies' moved an energy of adsorption by up to 0.03 eV (1.5%), a wider cell (where the site was the same) by 0.02 eV (1.1%), and more held layers by 0.04 eV (2.2%), where the percentages are of those energies' mean size. The film is taken to be this form of the crystal, though it may grow in another, or be amorphous.", "method": "Plane-wave PAW DFT in our DFT code. rev-vdW-DF2 made the structures and vibrations, from starts that learned potentials proposed, and r²SCAN+rVV10, optB88-vdW and RPBE are single points on those structures. optB88-vdW is close kin to rev-vdW-DF2, so their agreement shows little. RPBE has no dispersion, so it binds large fragments too weakly, to the slab and to each other. A star marks what is adsorbed. Energies are electronic, with no zero-point energy unless they say so. PET-MAD ran with D3 dispersion. The slab is Ru32Si32, with its lowest 32 atoms held, in a cell of 0.97 nm² by 25 Å, with a dipole correction. Its k-mesh is 2×2 shifted for structures and 3×3 for energies, which are extrapolated from a Gaussian smearing of 0.2 eV. Each energy had a search for lower electronic states. rev-vdW-DF2's also tested for a magnet, and the other methods have spin only where it found one. In a bond or a structure the slab's atoms are marked (s) and the layer's (l), and z is from the slab's highest atom under the layer alone. Atoms count as bonded within 1.22 times the sum of their covalent radii plus 0.1 Å, and hollows of different stacking aren't told apart. Wavenumbers are with the slab held still, so by the reduced mass the stretch of a bond to one of its atoms is too low, by up to about half where that atom is much the lighter. The layer is held still too, so the stretch of a heavy atom's bond to one of its light atoms can be several times too low. The layer's copies are spectators, and whatever the equation names is added to them. Every structure has that same count, which stay whole on the slab but are arranged anew, and its energy is taken against the layer alone, as its own search arranged it, which needn't be the lowest way. What is added can squeeze the spectators into the rest of a small cell, which can cost more than on a wide face at this coverage. Only a metal atom that is added, bare or in a complex, may bond to spectators, and not if one of its ligands is their like. Any other bond to one counts as another species, and so as another step. Whether such a layer would form, or last at a process's temperature, isn't tested here.", "the_layer_alone_in_rev-vdW-DF2": {"copies_by_their_bonds": {"C to 1 Ru": 4, "C to 1 Si": 4}, "it_rebuilds_the_face": "It moves atoms of the slab by up to about 0.8 Å."}, "known_errors": ["Against 9 binding energies of H, O and small molecules on Ru, Rh and Ir, derived from measurements, the mean absolute error was 0.33 eV (29% of the mean size) in rev-vdW-DF2, 0.49 (43%) in r²SCAN+rVV10, 0.33 (29%) in optB88-vdW and 0.29 (25%) in RPBE. In rev-vdW-DF2, all of them were too strong. RPBE's error is mostly that of NH₃ and two alkanes, which it binds too weakly or not at all. In rev-vdW-DF2, 7 differences between them of over 0.2 eV (0.61 on average) were 25% off, and 100% had the right sign. So rev-vdW-DF2 missed our pass mark (0.2 eV and 25%, with differences under 50% off and 85% right in sign). Trends between faces are barely tested. No measured case had a halogen, a precursor or a large ligand, or was on Mo or a compound.", "That check is of clean faces. Among spectators only two values were checked, water's binding among O on Ru and CO's barrier to burning among O on Rh (with 0.44 of a layer, against the measured 0.5), and the mean absolute error was 0.18 eV (20% of the mean size) in rev-vdW-DF2, 0.33 (37%) in r²SCAN+rVV10, 0.18 (21%) in optB88-vdW and 0.27 (30%) in RPBE. These are too few for a pass.", "A lower arrangement may exist. A fragment that is no step's reactant has seldom had such a start.", "Of 161 random states and tops on covered faces, a search twice as long from another seed found one lower by over 0.1 eV for 29 (18%), by 1.12 eV at most, and only a higher one for 25. It found one for 1 of the 2 that had none.", "In 14 random cases with no spin in the narrower cells, VASP's r²SCAN+rVV10 gave the saddles' heights over their two ends within 0.008 eV of this program's on average (1.0% of their mean size), and 0.04 eV at worst."], "search": "The learned potential PET-MAD relaxed 112 starts, and then 64 changes to the lowest. The starts brought the free molecule down onto the layer or into a hole in it, or took its poses from the clean face, so a lower form may lie behind a barrier. Some were set aside, as it broke up (1 start); two spectators came within bonding distance (1 start). Another learned potential relaxed the lowest again. DFT relaxed 5 of the proposed structures.", "reaction": "SiH3CH3(g) → SiH3CH3*", "its_energy_eV": {"covered": {"rev-vdW-DF2": -0.31, "r²SCAN+rVV10": -0.32, "optB88-vdW": -0.3, "RPBE": 0.94, "range": "1.26 eV, 270% of their mean size (0.02 eV without RPBE)", "signs": "differ, but only by RPBE's"}, "clean": {"rev-vdW-DF2": -1.65, "r²SCAN+rVV10": -1.86, "optB88-vdW": -1.47, "RPBE": -0.89}}, "rise_from_the_clean_face_eV": {"rev-vdW-DF2": 1.34, "r²SCAN+rVV10": 1.54, "optB88-vdW": 1.16, "RPBE": 1.82, "range": "0.66 eV, 45% of their mean size (0.38 eV without RPBE)", "signs": "agree"}, "entrance": {"about": "A rough estimate of what it costs to get through the layer. PET-MAD pressed the molecule through the layer onto the slab and lifted it off in several ways, and DFT relaxed only the highest point of the lowest one or two, with the height of its centre held and springs that keep its bonds from stretching far, which can raise it. A point whose layer then moved by over 0.8 Å is passed over, so the easiest way in may be lower. It lay 1.8 Å from the slab. That is no saddle, it includes any rearranging of the layer, and the factor has no entropy. In rev-vdW-DF2 it takes 1.1 eV/Å to hold it there, so it's on a steep slope, and the top lies elsewhere.", "above_the_free_molecule_eV": {"optB88-vdW": 0.26, "RPBE": 1.61, "signs": "agree"}, "°C": [200, 300, 400], "log10_Boltzmann_factor": {"rev-vdW-DF2": [-4.8, -4.0, -3.4], "r²SCAN+rVV10": [-4.8, -3.9, -3.3], "optB88-vdW": [-2.8, -2.3, -2.0], "RPBE": [-17.1, -14.1, -12.0], "range": [14.3, 11.8, 10.0], "range_without_RPBE": [2.0, 1.7, 1.4]}}, "in_rev-vdW-DF2": {"bonded": "Si to 2 Ru and 1 Si; H to 1 Ru (×2)", "bonded_on_the_clean_face": "Si to 2 Ru; H to 1 Ru (×2)", "bonds_to_the_slab_Å": {"Si5–Ru(s)": [2.44, 2.47], "Si5–Si(s)": [2.86], "H6–Ru(s)": [1.69], "H8–Ru(s)": [1.67]}, "own_bonds_Å": {"C1–H2": 1.09, "C1–H3": 1.1, "C1–H4": 1.1, "C1–Si5": 1.89, "Si5–H6": 1.73, "Si5–H7": 1.49, "Si5–H8": 1.75}, "bader_charge_e": 0.11, "bader_charges_e": {"C1": -0.69, "H2": 0.02, "H3": 0.02, "H4": 0.02, "Si5": 2.17, "H6": -0.4, "H7": -0.66, "H8": -0.37}, "work_function_eV": {"the_layer_alone": 4.51, "with_it": 4.43}, "wavenumbers_cm-1": "109 134 203 216 258 279 442 495 662 678 746 848 915 1001 1079 1229 1398 1406 1720 1827 2163 2937 3001 3058", "to_the_nearest_spectators_Å": ["H8–H(l) 1.96", "H2–H(l) 2.01", "H7–H(l) 2.09"], "structure_Å": "C1 0.00 0.00 2.88; H2 0.83 -0.71 2.80; H3 -0.82 -0.46 3.45; H4 0.36 0.88 3.45; Si5 -0.72 0.61 1.24; H6 0.71 1.53 0.88; H7 -1.78 1.51 1.76; H8 -1.37 -0.98 0.90; Si(s) -2.28 1.73 -0.88; Ru(s) -1.53 -0.62 -0.72; Ru(s) 0.34 1.60 -0.77; H(l) -1.94 -2.63 1.80; H(l) 2.41 -1.25 1.67; H(l) -3.75 2.20 1.78"}, "doubts": ["Some of these results are doubtful; see the notes after them."], "notes_on_the_results": {"doubts": ["SiH3CH3*, with the layer, moves an atom of the slab by about 0.98 Å, so it doesn't simply lie on the face as that was cut.", "On PET-MAD 20 of 40 starts of SiH3CH3* on the clean face broke up, so it may split as it lands. Its state is only the lowest that stayed whole."]}, "run_times": ["a search for a fragment's layers with the learned potential PET-MAD (120 atoms): 3,605 s on 16 vCPUs (AMD EPYC).", "anneals by molecular dynamics, and relaxations with a learned potential, and not DFT (96 atoms): 115 s on one shared H100.", "relaxations with a learned potential, and not DFT, 2 runs (96 to 104 atoms): 1 to 2 s each on one shared H100.", "rev-vdW-DF2 relaxation of a slab in our DFT code, 10 runs (96 to 104 atoms): 44 to 283 s each on 16 vCPUs (AMD EPYC, Intel Xeon).", "rev-vdW-DF2 single point on a slab in our DFT code, with a search for lower electronic states, 6 runs (96 to 104 atoms): 20 to 416 s each on 16 vCPUs (AMD EPYC, Intel Xeon).", "a search for a fragment's poses with the learned potential PET-MAD (72 atoms): 350 s on 16 vCPUs (AMD EPYC).", "a search for a fragment's poses among spectators with the learned potential PET-MAD (104 atoms): 1,310 s on 16 vCPUs (Intel Xeon).", "r²SCAN+rVV10 single point on a slab in our DFT code, with a search for lower electronic states, 3 runs (96 to 104 atoms): 151 to 246 s each on 16 vCPUs (Intel Xeon).", "optB88-vdW single point on a slab in our DFT code, with a search for lower electronic states, 3 runs (96 to 104 atoms): 36 to 124 s each on 16 vCPUs (AMD EPYC, Intel Xeon).", "RPBE single point on a slab in our DFT code, with a search for lower electronic states, 3 runs (96 to 104 atoms): 34 to 79 s each on 16 vCPUs (AMD EPYC, Intel Xeon).", "rev-vdW-DF2 force constants of an adsorbate by finite differences in our DFT code, 2 runs (104 atoms): 234 to 251 s each on 16 vCPUs (AMD EPYC).", "rev-vdW-DF2 relaxation with a molecule's height held in our DFT code, with the learned potential PET-MAD choosing the steps, 2 runs (104 atoms): 82 to 92 s each on 16 vCPUs (AMD EPYC)."]}